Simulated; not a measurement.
{"property": "adsorption energy", "adsorbate": "HfBr4", "adsorbate_name": "hafnium tetrabromide", "adsorbate_formula": "Br4Hf", "surface": "TiN(111), with a full layer of O in the places of the next N, and H on one O in three", "series": ["Adsorption of compounds of Hf on TiN(111), with a full layer of O in the places of the next N, and H on one O in three, changing the ligands", "Adsorption of HfBr4 on the metals, nitrides and oxides that meet in selective deposition, changing the surface", "Adsorption of HfBr4 on TiN(111), changing how the surface is ended"], "definition": "The energy of the slab with one adsorbate, less those of the relaxed clean slab and the free adsorbate, so that a negative one means binding. It has no zero-point, thermal or spin–orbit term.", "method": "Plane-wave PAW DFT, with a dipole correction and Gaussian smearing of 0.2 eV, extrapolated to none. r²SCAN+rVV10 relaxed the slabs at a cutoff of 570 eV with a shifted 2×2 mesh, and their energies are single points with a shifted 3×3 mesh. rev-vdW-DF2 and vdW-DF2 each relaxed the lowest structure and its references again, with no search of its own (so a looser form may be lower in it) and with the slab scaled to its own lattice, at 510 eV (570 for vdW-DF2). The free adsorbate is in a box, at Γ with 0.01 eV of smearing. The DFT code's cutoffs are the middle of a smooth edge, and its single points have its search for lower electronic states. The slab's runs have no spin.", "slab": "The slab was cut from the bulk crystal, with 7 atomic layers, of which 4 are Ti. The lowest 3 are held at the bulk's places. A held layer of O covers its back. Its cell has 48 Ti, 36 N, 24 O and 4 H, and one adsorbate on one side, which is 1.08 per nm².", "search": "The learned potential PET-MAD with D3 and another learned potential proposed poses from 208 starts and 48 further moves. DFT took a few steps in 10 trials, and went on to relax 2. The search was for the whole molecule, and didn't look for its reactions, whose products may lie much lower. Starts were put in contact, so a barrier may lie between the gas and a structure here.", "known_errors": "This sort of face wasn't checked against measurements. On others r²SCAN+rVV10 mostly bound small adsorbates too strongly, with mean errors of 23% for atoms, radicals and CO on bare metals, 31% for other molecules there and 41% on bare conducting compounds. Against the RPA on its own structures, on Cu, Ru, Mo and TiN, r²SCAN+rVV10 bound molecules more strongly by 0.42 eV on average (44%, in 38 cases), and atoms and radicals by 0.45 eV (12%, in 17). rev-vdW-DF2 did so by 21% and 13%. In 70 random cases, two searches that were at least as thorough as this one differed by over 0.05 eV in five (by up to 1.2 eV, or about 50%), and in a sixth only one of them found a minimum with the molecule whole. So a lower structure is missed in a few per cent or more. In 25 cases, 1.3 to 2 times the area moved the energy by 0.02 eV on average (1%), and 0.19 at most. On ten metallic faces two more held layers moved CO's and O's energies by 0.06 eV on average (2%), and by 0.13 at most.", "notes": ["The full, ordered layer is an idealised ending."], "adsorption_energy_eV": {"r²SCAN+rVV10": -1.38, "rev-vdW-DF2": -1.16, "vdW-DF2": -0.87}, "agreement": "The 3 functionals agree on the sign. They span 0.51 eV, or 37% of r²SCAN+rVV10's value.", "log10_of_the_desorption_rate_per_s": {"about": "Only an estimate, which takes the binding energy for the barrier. Its prefactor of 1e16 per second is assumed, and could be off by two or three powers of ten. Each 0.1 eV of error in the energy is about another, and r²SCAN+rVV10 mostly binds too strongly, so the true rate is probably higher, and may lie outside the range. A reaction may come first.", "150 °C": {"r²SCAN+rVV10": 0, "range_over_the_functionals": [0, 6]}, "300 °C": {"r²SCAN+rVV10": 4, "range_over_the_functionals": [4, 8]}}, "in_r²SCAN+rVV10": {"geometry": {"about": "A bond here is a distance within 0.4 Å of the sum of two covalent radii, or 0.3 Å with H.", "binding": "Its Hf is bonded to 1 O of the surface. It accepts 3 hydrogen bonds.", "bonds_to_the_surface": {"adsorbate Hf (which had bonds to 4 Br) to surface O (which had bonds to 3 Ti)": {"ang": [2.02], "bond_index_ICOBI": [0.8]}}, "hydrogen_bonds_ang": [{"surface O–H···Br": 2.14}, {"surface O–H···Br": 2.21}, {"surface O–H···Br": 2.21}], "height_of_its_lowest_Hf_over_the_outermost_O_ang": 2.24, "its_most_changed_bonds_free_and_adsorbed_ang": {"Br–Hf": [[2.446, 2.586], [2.446, 2.585], [2.446, 2.581], [2.446, 2.516]]}, "largest_move_in_the_slab_but_for_H_ang": {"O": 0.26}, "shortest_distance_to_its_periodic_images_ang": 5.3}, "parts_of_the_energy_eV": {"straining_the_slab": 0.76, "straining_the_adsorbate": 2.61, "between_its_periodic_images_without_the_slab": 0.01, "joining_the_two_in_those_shapes": -4.76}, "rVV10's_term_within_the_whole_eV": -0.67, "bader_charges_e": {"net_on_the_adsorbate's_atoms": 0.0, "at_its_closest_bonds_before_and_after": {"adsorbate Hf (which had bonds to 4 Br)": [2.22, 2.37], "surface O (which had bonds to 3 Ti)": [-1.23, -1.36]}}, "dipole_of_the_free_adsorbate_debye": 0.0, "work_function_clean_and_covered_eV": [3.53, 5.57], "vibrations": {"about": "Harmonic and unscaled. The slab is fixed but for atoms bonded to the adsorbate (unless 6.5 or more times as heavy as their partner), so some modes are partly the slab's. The zero-point change is with all of it fixed. The adsorbed list has only modes with over 12% of their kinetic energy on the adsorbate, so it may lack the Hf–O stretching against the surface, in which mostly the slab's lighter atom moves. Modes against the surface are rough, and those under 100 cm⁻¹ aren't listed.", "free_per_cm": [277, 275, 275, 234], "adsorbed_per_cm": [232, 213, 211, 167, 128, 118, 102, 100], "change_of_zero_point_energy_on_adsorption_eV": 0.02}, "other_relaxed_structures": [{"binding": "No atom of it is within bonding distance of the surface. It accepts 3 hydrogen bonds.", "energy_from_the_same_zero_eV": -0.7}], "structure": {"about": "In Å, from the slab's nearest atom, with z along the outward normal.", "cell_ang": [[10.347, 0.0, 0.0], [-5.174, 8.961, 0.0], [0.0, 0.0, 31.0]], "adsorbate": ["Hf 0.00 0.06 2.02", "Br -2.52 0.05 2.59", "Br 0.00 2.46 2.77", "Br 2.52 0.05 2.58", "Br 0.00 -2.38 2.86"], "nearest_atoms_of_the_slab": ["O 0.00 0.00 0.00", "H 0.00 -2.98 0.81", "H 2.64 1.35 0.80", "H -2.65 1.34 0.80", "O 0.00 -3.02 -0.19", "O 2.60 1.49 -0.18", "O 0.00 2.98 -0.30", "O -2.60 1.49 -0.18", "O 2.59 -1.51 -0.29", "O -2.58 -1.52 -0.29", "Ti 0.83 1.50 -1.30", "Ti -1.71 -0.06 -1.30", "Ti 0.90 -1.48 -1.30"]}}, "as_the_other_functionals_relaxed_it": {"rev-vdW-DF2": {"lattice_longer_by_percent": 0.1, "bond_from_its_Hf_to_O_ang": 2.03}, "vdW-DF2": {"lattice_longer_by_percent": 2.5, "bond_from_its_Hf_to_O_ang": 2.08}}, "orbital_levels_from_the_vacuum_eV": {"about": "An empty level within 1.2 eV of the vacuum is left out.", "r²SCAN+rVV10": {"free_adsorbate": {"highest_filled": -7.93, "lowest_empty": -2.91}}}, "runs_below": "They are those on the slab with its adsorbate, and any that ran out of memory. The references' had like inputs, and are left out with their warnings. The first steps were stopped after six on purpose, which the DFT code can call a failure.", "run_times": ["relaxations with a learned potential, and not DFT (117 atoms): 23 s on one shared H100.", "search for poses with the learned potential PET-MAD-S 1.6.0 and D3 (117 atoms): 754 s on 16 vCPUs (Intel Xeon).", "r²SCAN+rVV10 first steps from several poses in the DFT code, 3 runs (117 atoms): 492 to 688 s each on 8 vCPUs (AMD EPYC).", "r²SCAN+rVV10 forces at displaced structures, for vibrations, in the DFT code (117 atoms): 2,248 s on 8 vCPUs (AMD EPYC).", "run in the DFT code that needed more memory, 2 runs: 444 to 568 s each on 8 vCPUs (AMD EPYC).", "r²SCAN+rVV10 single point (117 atoms): 414 s on 16 vCPUs (AMD EPYC).", "r²SCAN+rVV10 single point (117 atoms): 381 s on 8 vCPUs (AMD EPYC).", "rev-vdW-DF2 relaxation (117 atoms): 186 s on 8 vCPUs (AMD EPYC).", "rev-vdW-DF2 single point (117 atoms): 135 s on 8 vCPUs (AMD EPYC).", "vdW-DF2 relaxation (117 atoms): 236 s on 8 vCPUs (AMD EPYC).", "vdW-DF2 single point (117 atoms): 89 s on 16 vCPUs (AMD EPYC)."]}